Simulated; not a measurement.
{"material": "amorphous SiO₂/largely crystalline HfO₂ with an oxide layer of 75% Al and 25% Pb", "family": "dipole layers between amorphous silica and largely crystalline hafnia", "design": {"dopant": "Pb", "codopant": "Al", "share": 75}, "added_cations_1e14_per_cm2": {"Al": 5.44, "Pb": 1.81}, "method": "Learned potentials made this structure. NEP89 quenched the two films, and PET-MAD relaxed them, and then, with every mass set to 25 u, melted the middle of the stack at 5000 K, held it at 3200 K for 4.5 ps, cooled it to 1400 K in 9 ps and then to 100 K, and relaxed it. r²SCAN at 500 eV (PAW, Γ point, dipole correction) then relaxed it for up to 12 steps, towards 0.12 eV/Å. Atoms tagged 0 stayed where the potentials put them, and those tagged 2 moved as one body. The undoped stacks' and crystalline oxides' values were calculated beforehand in the DFT code, with the same PAW files. A threshold shift is the vacuum step of a blank, which is the same stack with a layer of HfO₂, less this stack's.", "check_against_measurements": "This method missed its check: for six elements, differences between mean shifts were 0.32 V off, where 0.25 was allowed and predicting no change gives 0.44. That supports a large change's direction, and not its size. The other quantities are unchecked. Measured with Al alone, in other stacks: +40 mV for each 10¹⁴/cm² (Suarez-Segovia et al., IEEE Electron Device Letters), and +0.12 V for 0.56 nm of its oxide (Zheng et al., IEEE Transactions on Electron Devices, 2022). No measured shift was compared for Pb.", "limits": "There is no silicon channel, gate metal or fixed charge, and the layer was put at the interface by hand. The potentials have no explicit long-range electrostatics. PET-MAD's energies favour large dipoles more than r²SCAN's do, so it probably exaggerates differences between layers. The slab's free faces can set its gap. The melt's height is fixed by an assumed volume for each oxide, which the added thickness mostly repeats.", "note": "This is one small glass. Its step scatters from glass to glass by 0.6 to 1.2 V, depending on the layer, so only the mean of many is a prediction. A state's shares are as the DFT code divides it among the atoms, and another division would give other shares.", "zero_of_the_shifts": "The blank only adds HfO₂ to HfO₂, which should shift nothing, yet its vacuum step lies 0.26 ± 0.05 V from that of the stack with no layer, for an unknown cause. So the zero of these shifts is unsure by about that much, and those from the blank were mostly more negative than the measured ones. This layer's mean shift is negative from the blank and positive from the stack with no layer, so the calculation doesn't show which way it moves a threshold.", "threshold_shift_of_all_cells_V": {"mean": -0.208, "standard_error": 0.081, "cells": 128, "mean_from_the_stack_with_no_layer": 0.057}, "r2SCAN": {"vacuum_step_hafnia_less_silica_eV": -1.881, "slab_gap_eV": 3.834, "highest_filled_state_shares": {"O": 0.94, "Si": 0.0, "Hf": 0.02, "Al": 0.03, "Pb": 0.01}, "lowest_empty_state_shares": {"O": 0.38, "Si": 0.0, "Hf": 0.61, "Al": 0.0, "Pb": 0.0}, "threshold_shift_V": 0.512, "largest_force_left_eV_per_angstrom": 0.116, "dopants": {"Al": {"effective_coordination_number": 4.09, "oxygen_bond_angstrom": 1.789, "share_of_its_oxygens_on_Si": 0.28, "share_of_its_oxygens_on_Hf": 0.67}, "Pb": {"effective_coordination_number": 2.77, "oxygen_bond_angstrom": 2.304, "share_of_its_oxygens_on_Si": 0.83, "share_of_its_oxygens_on_Hf": 0.17}}, "Si_O_Si_bridges": 44, "oxygens_on_one_Si": 8, "O_O_bonds": 0}, "structure_from_the_learned_potentials": {"cell_angstrom": [10.5, 10.5, 29.0], "elements": "O O Si O O O O Si Si O O Si O O O Si O O Si Si Si O O Si O O O Si O O Si Si O O O O O Si Si O O O Si Si O O Si O O Si O O O O O O O O O Si O Si Si O O O O Si Si O O Si Hf O O O Hf Hf O O O Hf O Hf O Hf Hf O O Hf Hf O O O O Hf O O O O Hf Hf O Hf Hf O O O O O O O O O Hf Hf Hf Hf O O O O O Hf O O Hf O O O O Hf O O O Hf Hf O O O Hf O O O Al Al Pb O O O Al O O O O O Al Pb Al O Al O O", "tags": "1000101110101100011011011111001100111011010100010001010111100101000010001122121211112122222221222112121221121122111212221221111111121222112212211111111111111111111", "positions_angstrom": [[9.798, 0.684, 11.694], [0.514, 7.755, 8.18], [7.578, 5.099, 6.218], [5.448, 2.96, 7.572], [10.164, 8.97, 10.406], [6.96, 9.418, 6.001], [2.626, 3.692, 18.088], [10.164, 0.69, 13.32], [2.762, 0.442, 9.737], [1.35, 4.02, 5.634], [10.354, 8.097, 14.18], [0.034, 3.964, 6.618], [1.371, 1.146, 10.072], [5.639, 8.24, 11.952], [3.249, 5.728, 5.864], [6.077, 6.374, 8.472], [7.47, 6.648, 5.644], [9.799, 6.321, 9.844], [9.417, 10.408, 10.266], [3.808, 7.034, 6.628], [5.975, 2.02, 12.324], [6.128, 1.42, 10.796], [5.039, 7.69, 5.799], [6.724, 7.031, 11.576], [0.84, 7.04, 11.721], [6.298, 6.407, 10.101], [7.856, 10.04, 10.45], [3.818, 3.915, 11.484], [6.71, 7.757, 7.905], [0.316, 5.029, 7.81], [6.452, 0.097, 9.895], [4.423, 8.922, 11.038], [4.504, 6.445, 8.002], [2.979, 3.756, 7.705], [5.152, 0.974, 13.203], [3.452, 10.273, 11.107], [7.441, 2.391, 12.936], [4.164, 3.02, 8.529], [8.531, 3.043, 13.94], [6.564, 5.929, 12.754], [4.05, 3.232, 5.381], [1.925, 5.944, 9.617], [5.555, 2.891, 5.966], [9.868, 7.471, 11.009], [9.461, 0.794, 8.812], [3.743, 1.508, 8.938], [9.966, 0.881, 7.283], [5.346, 9.417, 9.81], [0.534, 10.145, 6.97], [2.902, 4.169, 6.114], [2.411, 9.718, 8.709], [5.147, 3.461, 12.309], [6.595, 4.036, 5.454], [2.682, 2.841, 11.958], [0.008, 2.388, 7.006], [7.774, 7.249, 14.624], [6.596, 5.111, 15.441], [3.137, 5.374, 11.834], [3.314, 7.766, 10.884], [0.559, 6.25, 8.821], [9.084, 4.483, 6.052], [7.38, 5.769, 14.179], [1.488, 8.949, 7.624], [4.265, 3.875, 9.912], [8.576, 0.774, 6.472], [6.12, 1.372, 5.791], [6.996, 5.216, 7.754], [7.029, 0.372, 6.727], [2.291, 6.552, 11.09], [2.605, 8.134, 6.738], [6.599, 0.377, 8.351], [6.583, 7.89, 6.281], [1.549, 1.894, 18.26], [5.531, 9.041, 19.62], [6.453, 5.55, 23.611], [1.534, 0.302, 21.805], [4.154, 3.829, 19.436], [2.645, 9.049, 22.086], [10.005, 2.344, 13.532], [9.311, 3.8, 21.606], [5.295, 2.544, 15.83], [1.47, 5.475, 18.25], [8.604, 1.159, 17.619], [9.334, 3.784, 19.538], [4.011, 2.052, 23.575], [1.852, 9.031, 17.779], [0.058, 0.299, 23.192], [4.064, 0.303, 21.611], [9.259, 2.052, 23.566], [2.648, 2.052, 22.095], [7.895, 5.549, 22.083], [9.258, 5.555, 23.562], [6.454, 9.045, 23.611], [3.835, 5.392, 15.429], [1.202, 2.05, 23.619], [5.309, 0.296, 23.196], [4.061, 3.799, 21.611], [0.634, 7.622, 18.591], [1.294, 5.926, 16.402], [6.78, 3.797, 21.804], [4.317, 7.327, 19.436], [5.308, 7.297, 23.189], [0.056, 5.446, 19.756], [5.309, 3.798, 23.196], [7.897, 2.049, 22.088], [7.966, 3.712, 17.885], [5.43, 5.559, 19.725], [1.531, 3.8, 21.805], [5.35, 2.128, 19.146], [1.136, 0.076, 13.673], [9.308, 7.299, 21.6], [6.781, 0.298, 21.801], [0.156, 2.18, 19.708], [5.368, 4.198, 17.663], [6.438, 2.133, 17.398], [0.056, 3.8, 23.194], [7.004, 8.878, 18.008], [2.645, 5.552, 22.089], [1.2, 5.552, 23.613], [9.312, 0.304, 21.604], [8.054, 5.483, 19.949], [4.059, 7.297, 21.605], [6.454, 2.046, 23.615], [4.364, 0.261, 19.367], [8.119, 2.092, 20.04], [2.993, 0.365, 17.828], [9.373, 0.549, 19.529], [5.973, 0.15, 17.704], [2.941, 1.965, 19.96], [0.591, 10.417, 18.76], [3.084, 7.176, 17.793], [0.056, 7.299, 23.186], [8.385, 9.133, 19.672], [1.528, 7.3, 21.794], [4.011, 9.048, 23.561], [7.895, 9.048, 22.081], [6.822, 5.557, 18.241], [5.761, 7.291, 17.816], [6.779, 7.299, 21.794], [1.203, 9.046, 23.611], [9.479, 7.164, 19.508], [9.26, 9.05, 23.556], [4.009, 5.552, 23.566], [2.554, 8.359, 15.541], [5.085, 4.33, 15.867], [2.82, 6.654, 15.979], [3.332, 1.703, 14.078], [0.018, 3.862, 17.808], [8.313, 2.643, 15.496], [2.895, 5.579, 19.914], [8.858, 8.536, 14.881], [0.266, 1.681, 16.546], [2.965, 9.032, 19.783], [8.348, 7.449, 11.628], [9.159, 0.002, 14.438], [0.534, 9.624, 16.329], [1.142, 9.065, 14.738], [0.649, 2.915, 11.003], [9.597, 0.205, 16.312], [8.354, 9.306, 16.461], [9.409, 2.843, 16.85], [8.247, 7.06, 17.968], [8.581, 4.662, 13.815]]}, "structure_after_r2SCAN": {"cell_angstrom": [10.5, 10.5, 29.0], "elements": "O O Si O O O O Si Si O O Si O O O Si O O Si Si Si O O Si O O O Si O O Si Si O O O O O Si Si O O O Si Si O O Si O O Si O O O O O O O O O Si O Si Si O O O O Si Si O O Si Hf O O O Hf Hf O O O Hf O Hf O Hf Hf O O Hf Hf O O O O Hf O O O O Hf Hf O Hf Hf O O O O O O O O O Hf Hf Hf Hf O O O O O Hf O O Hf O O O O Hf O O O Hf Hf O O O Hf O O O Al Al Pb O O O Al O O O O O Al Pb Al O Al O O", "tags": "1000101110101100011011011111001100111011010100010001010111100101000010001122121211112122222221222112121221121122111212221221111111121222112212211111111111111111111", "positions_angstrom": [[9.672, 0.932, 11.481], [0.514, 7.755, 8.18], [7.578, 5.099, 6.218], [5.448, 2.96, 7.572], [10.103, 9.02, 10.46], [6.96, 9.418, 6.001], [2.291, 3.953, 17.585], [10.02, 1.002, 13.074], [2.738, 0.462, 9.717], [1.35, 4.02, 5.634], [10.018, 8.457, 13.567], [0.034, 3.964, 6.618], [1.344, 1.164, 9.984], [5.608, 8.318, 11.907], [3.249, 5.728, 5.864], [6.077, 6.374, 8.472], [7.47, 6.648, 5.644], [9.822, 6.36, 9.874], [9.328, 10.43, 10.226], [3.808, 7.034, 6.628], [5.989, 2.093, 12.171], [6.033, 1.496, 10.651], [5.039, 7.69, 5.799], [6.655, 7.083, 11.519], [0.851, 7.054, 11.726], [6.235, 6.413, 10.086], [7.772, 10.048, 10.47], [3.732, 3.931, 11.425], [6.71, 7.757, 7.905], [0.316, 5.029, 7.81], [6.386, 0.113, 9.874], [4.375, 8.963, 11.007], [4.504, 6.445, 8.002], [2.979, 3.756, 7.705], [5.433, 0.947, 13.131], [3.417, 10.322, 11.124], [7.452, 2.732, 12.488], [4.164, 3.02, 8.529], [8.433, 3.33, 13.611], [6.383, 5.978, 12.678], [4.05, 3.232, 5.381], [1.931, 5.946, 9.604], [5.555, 2.891, 5.966], [9.849, 7.509, 11.068], [9.461, 0.794, 8.812], [3.743, 1.508, 8.938], [9.966, 0.881, 7.283], [5.262, 9.452, 9.755], [0.534, 10.145, 6.97], [2.902, 4.169, 6.114], [2.411, 9.718, 8.709], [4.986, 3.414, 12.33], [6.595, 4.036, 5.454], [2.565, 2.874, 11.796], [0.008, 2.388, 7.006], [7.577, 7.51, 14.401], [6.427, 5.406, 15.349], [3.137, 5.405, 11.81], [3.279, 7.804, 10.862], [0.559, 6.25, 8.821], [9.084, 4.483, 6.052], [7.252, 5.998, 14.058], [1.488, 8.949, 7.624], [4.288, 3.901, 9.889], [8.576, 0.774, 6.472], [6.12, 1.372, 5.791], [6.996, 5.216, 7.754], [7.029, 0.372, 6.727], [2.282, 6.571, 11.073], [2.605, 8.134, 6.738], [6.599, 0.377, 8.351], [6.583, 7.89, 6.281], [1.245, 2.145, 17.784], [5.192, 9.319, 19.134], [6.099, 5.83, 23.109], [1.18, 0.582, 21.303], [3.811, 4.105, 18.941], [2.291, 9.328, 21.585], [9.914, 2.654, 13.281], [8.956, 4.08, 21.105], [5.018, 2.827, 15.34], [1.121, 5.739, 17.737], [8.28, 1.42, 17.186], [8.995, 4.078, 19.054], [3.656, 2.332, 23.073], [1.525, 9.274, 17.312], [-0.296, 0.578, 22.69], [3.71, 0.582, 21.109], [8.905, 2.331, 23.064], [2.294, 2.331, 21.594], [7.54, 5.829, 21.581], [8.903, 5.834, 23.06], [6.1, 9.324, 23.11], [3.663, 5.746, 14.97], [0.847, 2.33, 23.117], [4.955, 0.576, 22.694], [3.707, 4.078, 21.11], [0.3, 7.868, 18.101], [1.034, 6.198, 15.881], [6.426, 4.077, 21.302], [3.993, 7.594, 18.947], [4.954, 7.576, 22.688], [-0.286, 5.728, 19.271], [4.954, 4.077, 22.695], [7.542, 2.328, 21.587], [7.636, 3.937, 17.438], [5.083, 5.835, 19.202], [1.177, 4.079, 21.304], [5.019, 2.382, 18.69], [0.961, 0.362, 13.404], [8.954, 7.578, 21.098], [6.427, 0.578, 21.3], [-0.181, 2.464, 19.196], [5.017, 4.407, 17.214], [6.137, 2.388, 16.956], [-0.298, 4.079, 22.693], [6.665, 9.146, 17.52], [2.29, 5.831, 21.587], [0.846, 5.832, 23.111], [8.958, 0.583, 21.102], [7.705, 5.765, 19.435], [3.705, 7.577, 21.103], [6.099, 2.326, 23.114], [4.033, 0.532, 18.879], [7.783, 2.365, 19.554], [2.668, 0.624, 17.326], [9.048, 0.826, 19.059], [5.631, 0.425, 17.21], [2.602, 2.228, 19.464], [0.252, 10.671, 18.27], [2.77, 7.459, 17.305], [-0.298, 7.579, 22.685], [8.042, 9.407, 19.179], [1.173, 7.58, 21.293], [3.657, 9.327, 23.06], [7.54, 9.328, 21.579], [6.487, 5.83, 17.684], [5.422, 7.578, 17.319], [6.424, 7.578, 21.292], [0.848, 9.326, 23.11], [9.131, 7.433, 19.01], [8.906, 9.33, 23.055], [3.655, 5.832, 23.065], [2.284, 8.624, 15.036], [4.819, 4.606, 15.423], [2.565, 6.937, 15.499], [3.47, 1.563, 13.861], [-0.338, 4.176, 17.302], [7.996, 2.834, 15.089], [2.542, 5.849, 19.404], [8.596, 8.874, 14.457], [-0.051, 1.915, 16.133], [2.616, 9.308, 19.293], [8.276, 7.431, 11.575], [8.92, 0.319, 14.091], [0.174, 9.776, 15.864], [0.855, 9.288, 14.265], [0.611, 3.017, 10.696], [9.31, 0.454, 15.929], [8.037, 9.606, 16.035], [9.086, 3.08, 16.424], [7.916, 7.327, 17.462], [8.493, 4.951, 13.71]]}, "run_times": ["melt and quench of 2 cells with the learned potential PET-MAD, 64 runs (163 atoms): 2,264 to 5,360 s each on 4 vCPUs (AMD EPYC, Intel Xeon).", "r²SCAN relaxation, 128 runs (163 atoms): 98 to 851 s each on 16 vCPUs (AMD EPYC, Intel Xeon).", "HSE06 single point, 4 runs (163 atoms): 408 to 839 s each on 16 vCPUs (AMD EPYC, Intel Xeon)."]}